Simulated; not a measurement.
{"formula": "TlTcH2Cl8", "space_group": "C2/m", "property": "Bader charges", "method": {"name": "r²SCAN+rVV10, with Bader's analysis of the density", "program": "our DFT code", "known_error": "In our tests on over 100 crystals, our DFT code's and VASP's mean charges of an element differed by 0.01 e in the median, and by about 0.3 e at most, in perchlorates, where our DFT code's match a calculation with all the electrons."}, "notes": ["Sites are numbered by element in the order of the structure's list, and are given only where an element's atoms differ by 0.05 e or more.", "A Bader charge is not an oxidation state: in a salt it's usually smaller, and in an alloy it also counts how the atoms share the space.", "Our own script averages the atoms' charges, and gives any maximum of the density on a bond between two like atoms of a non-metal or metalloid to those atoms.", "The values leave out spin–orbit coupling.", "The remaining notes are on the crystal's structure and ground state.", "Without a U, the gap in r²SCAN+rVV10 of a compound with moments on an open d shell can be several times too narrow.", "r²SCAN+rVV10 can choose the wrong magnetic order, or give one to a crystal that really has none."], "structure": {"cell": {"a": 10.042, "b": 7.267, "c": 7.726, "beta": 94.74}, "sites": [["Tl", "2a", 0, 0, 0], ["Tc", "2c", 0, 0, 0.5], ["H", "4i", 0.2739, 0, 0.7918], ["Cl", "4i", 0.2339, 0, 0.5254], ["Cl", "4i", 0.2968, 0, 0.9643], ["Cl", "8j", -0.0007, 0.2283, 0.2849]], "relaxed_in": "r²SCAN+rVV10", "starting_structure": "a calculated one from the Alexandria database"}, "values": {"mean_charges_e": {"Tl": 1.05, "Tc": 1.7, "H": 0.39, "Cl": -0.44}, "charges_of_unlike_sites_e": {"Cl1": -0.48, "Cl2": -0.39, "Cl3": -0.45}, "mean_basin_volumes_Å3": {"Tl": 23.9, "Tc": 12.2, "H": 3.2, "Cl": 29.5}}, "ground_state": {"method": "r²SCAN+rVV10", "program": "our DFT code", "energy_above_hull_meV_per_atom": 35, "magnetic_order": "antiferromagnetic"}, "run_times": {"this_property": ["Our DFT code, r²SCAN+rVV10 single point with Bader charges (24 atoms, 72 k-points, spin-polarised): 49 s on 16 vCPUs (Intel Xeon)."]}}